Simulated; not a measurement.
{"step": "HCOO* → CO2* + H*", "face": "Ir(111)", "about": "Part of a network of reactions for the thermal atomic layer deposition of Ir on itself. The slab was cut from the crystal at rev-vdW-DF2's lattice (a = 3.859 Å), and is 11.1 Å thick, with its lowest 67% of atoms held. In rev-vdW-DF2's tests of this slab with Cl, CO and an adatom, a finer k-mesh than the energies' moved an energy of adsorption by up to 0.02 eV (1.0%), a wider cell (where the site was the same) by 0.05 eV (2.3%), and more held layers by 0.06 eV (2.9%), where the percentages are of those energies' mean size.", "method": "Plane-wave PAW DFT in our DFT code. rev-vdW-DF2 made the structures and vibrations, from starts that learned potentials proposed, and r²SCAN+rVV10, optB88-vdW and RPBE are single points on those structures. optB88-vdW is close kin to rev-vdW-DF2, so their agreement shows little, and RPBE has no dispersion, so it binds large fragments too weakly. A star marks what is adsorbed. Each fragment is alone in its cell on a clean face, where a film that grows is crowded and rough. Energies are electronic, with no zero-point energy unless they say so. The slab is Ir96, with its lowest 64 atoms held, in a cell of 1.03 nm² by 27.5 Å, with a dipole correction. Its k-mesh is 2×2 shifted for structures and 3×3 shifted for energies, which are extrapolated from a Gaussian smearing of 0.2 eV. Each energy had a search for lower electronic states. rev-vdW-DF2's also tested for a magnet, and the other methods have spin only where it found one. Wavenumbers are with the slab held still, so by the reduced mass the stretch of a bond to one of its atoms is too low, by up to about half where that atom is much the lighter. Reactants and products are each at their lowest found, and apart, from runs that aren't among those timed here. Atoms count as bonded within 1.22 times the sum of their covalent radii plus 0.1 Å, and hollows of different stacking aren't told apart.", "search": "The learned potential PET-MAD began 18 scans and 40 guesses with the bonds half made, and refined the lowest, which it also tried at 24 other places. Another learned potential climbed from 32 copies of the lowest tops. DFT tried 4 of the lowest paths, and a lower one may exist. Moves between sites and conformers are taken to be faster than the step. One calculator jumped between all these structures, which is the likely cause of any warning on its trajectory's energy.", "known_errors": ["Against 15 barriers of small molecules on Ru, Rh, Ir and NiAl, derived from measurements (three are those of functionals that match molecular beams, one of them RPBE), the mean absolute error was 0.41 eV (46% of the mean size) in rev-vdW-DF2, 0.50 (55%) in r²SCAN+rVV10, 0.35 (39%) in optB88-vdW and 0.16 (18%) in RPBE. On average rev-vdW-DF2 put the 7 from the gas 0.56 eV (77%) too low, the 5 splittings on the surface 0.29 eV (31%) too low and the 3 recombinations 0.28 eV (22%) too high. In rev-vdW-DF2, 29 differences between them of over 0.2 eV (0.87 on average) were 58% off, and 86% had the right sign. So rev-vdW-DF2 missed our pass mark (0.2 eV and 25%, with differences under 50% off and 85% right in sign). RPBE met it. Trends between faces are barely tested. No measured case had a halogen, a precursor or a large ligand, or was on Mo or a silicide.", "A random 162 steps were searched again on PET-MAD alone, about three times as hard and from another seed. In rev-vdW-DF2 its top was over 0.1 eV lower (about 14% of a typical barrier) in 24, and that much higher in 11. Only 10 of the lower ones were converged saddles that lead to the products, and those were at most 0.5 eV lower.", "As a test of the program alone, VASP made r²SCAN+rVV10 single points on the same structures for 1099 steps of smaller fragments without spin. Its barriers differed from our DFT code's by a mean 0.004 eV (0.6% of their mean size), and by at most 0.03."], "outcome": "The top is a saddle that was converged on DFT's forces, with a negative curvature along its mode. DFT relaxations from its two sides gave the structures before and after it. Those could stop at 0.05 eV/Å, so either may be a shelf and no true minimum.", "top_above_the_reactants_eV": {"rev-vdW-DF2": 1.14, "r²SCAN+rVV10": 1.06, "optB88-vdW": 1.25, "RPBE": 1.23, "range": "0.19 eV, 16% of their mean size (0.19 eV without RPBE)"}, "reaction_energy_eV": {"rev-vdW-DF2": 0.2, "r²SCAN+rVV10": 0.31, "optB88-vdW": 0.19, "RPBE": -0.28, "range": "0.59 eV, 241% of their mean size (0.12 eV without RPBE)", "signs": "differ, but only by RPBE's"}, "rates": {"about": "By transition-state theory, at kT/h over the highest in free energy of the top and the two sides, with no tunnelling, diffusion or count of equivalent paths. Where two fragments meet, a constant is per site, and is to be multiplied by both coverages. The adsorbate's atoms vibrate harmonically on a rigid slab, with imaginary modes and those under 50 cm⁻¹ raised to that, which understates the entropy of what is loosely bound.", "°C": [200, 300, 400], "forward": {"rev-vdW-DF2_zero_point_change_to_the_top_eV": -0.18, "rev-vdW-DF2_prefactor_over_the_top_at_300_°C_per_s": "7.8e+12", "log10_rate_constant_per_s": {"rev-vdW-DF2": [2.6, 4.5, 5.8], "r²SCAN+rVV10": [3.4, 5.1, 6.3], "optB88-vdW": [1.4, 3.5, 4.9], "RPBE": [1.6, 3.6, 5.1], "range": [2.0, 1.6, 1.4], "range_without_RPBE": [2.0, 1.6, 1.4]}}, "backward": {"rev-vdW-DF2_zero_point_change_to_the_top_eV": -0.04, "rev-vdW-DF2_prefactor_over_the_top_at_300_°C_per_s": "1.4e+10", "log10_rate_constant_per_s": {"rev-vdW-DF2": [0.7, 2.3, 3.4], "r²SCAN+rVV10": [2.7, 3.9, 4.8], "optB88-vdW": [-0.7, 1.2, 2.5], "RPBE": [-5.5, -2.8, -0.9], "range": [8.2, 6.7, 5.7], "range_without_RPBE": [3.4, 2.7, 2.3]}}}, "in_rev-vdW-DF2": {"apart": {"HCOO*": "O to 1 Ir (×2)", "H*": "H to 1 Ir", "CO2*": "no bond to the slab"}, "along_the_path": {"before": {"eV_against_the_top_on_the_structures_mesh": -1.12, "parting_C2–H3_Å": 1.1, "bonded": "O to 1 Ir (×2)"}, "top": {"eV_against_the_top_on_the_structures_mesh": 0.0, "parting_C2–H3_Å": 1.39, "bonded": "O to 1 Ir (×2); C to 3 Ir; H to 1 Ir"}, "after": {"eV_against_the_top_on_the_structures_mesh": -0.44, "parting_C2–H3_Å": 2.42, "bonded": "O to 1 Ir (×2); C to 3 Ir; H to 1 Ir"}}, "at_the_top": {"bonds_to_the_slab_Å": {"O1–Ir(s)": [2.17], "C2–Ir(s)": [2.35, 2.48, 2.48], "H3–Ir(s)": [1.73], "O4–Ir(s)": [2.17]}, "own_bonds_Å": {"O1–C2": 1.27, "C2–H3": 1.39, "C2–O4": 1.27}, "bader_charge_e": -0.58, "bader_charges_e": {"O1": -1.02, "C2": 1.46, "H3": 0.01, "O4": -1.02}, "work_function_eV": {"clean": 5.75, "with_it": 5.82}, "d_band_centre_of_the_bonded_atoms_when_clean_eV": -2.13, "largest_move_of_a_slab_atom_Å": 0.1, "wavenumbers_cm-1": "422i 114 185 225 231 291 614 713 800 1092 1448 1665", "structure_Å": "O1 0.00 0.00 2.15; C2 -0.15 1.23 1.87; H3 1.05 1.92 1.82; O4 -1.14 1.98 2.16; Ir(s) -0.19 -0.44 0.04; Ir(s) -1.62 2.03 0.04; Ir(s) 1.18 1.99 0.10"}}, "run_times": ["a search for a fragment's poses with the learned potential PET-MAD (100 atoms): 821 s on 16 vCPUs (AMD EPYC).", "a search for a step's saddles with the learned potential PET-MAD (100 atoms): 1,714 s on 16 vCPUs (AMD EPYC).", "rev-vdW-DF2 search for a saddle and its ends in our DFT code, with the learned potential PET-MAD choosing the steps, 2 runs (100 atoms): 890 to 1,548 s each on 16 vCPUs (AMD EPYC).", "rev-vdW-DF2 relaxation of a slab in our DFT code (96 atoms): 58 s on 16 vCPUs (AMD EPYC).", "rev-vdW-DF2 single point on a slab in our DFT code, with a search for lower electronic states, 3 runs (96 to 100 atoms): 30 to 752 s each on 16 vCPUs (AMD EPYC).", "r²SCAN+rVV10 single point on a slab in our DFT code, with a search for lower electronic states, 2 runs (96 to 100 atoms): 206 to 356 s each on 16 vCPUs (AMD EPYC).", "optB88-vdW single point on a slab in our DFT code, with a search for lower electronic states, 2 runs (96 to 100 atoms): 52 to 90 s each on 16 vCPUs (AMD EPYC).", "RPBE single point on a slab in our DFT code, with a search for lower electronic states, 2 runs (96 to 100 atoms): 39 to 85 s each on 16 vCPUs (AMD EPYC).", "searches for saddles and their ends with a learned potential, and not DFT (100 atoms): 8 s on one shared H100.", "rev-vdW-DF2 force constants of an adsorbate by finite differences in our DFT code (100 atoms): 674 s on 16 vCPUs (AMD EPYC)."]}